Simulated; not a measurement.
{"formula": "Ba2SrCr2O8", "space_group": "P1", "property": "effective masses", "method": {"name": "r²SCAN+U without spin–orbit coupling or phonons, as the bare bands' conductivity masses, averaged over each edge's carriers at 300 K", "program": "The DFT code and BoltzTraP2 26.3.1"}, "notes": ["A carrier's mass is the harmonic mean over directions.", "The distance to the next band is the least at one k-point, among the states within 0.1 eV of the edge.", "A density-of-states mass is that of one band with both spins which would hold as many carriers.", "The moments are held in their order, which a real crystal may have lost at 300 K. Another order, even of nearly the same energy, can halve or double a heavy mass.", "These masses can depend strongly on the U, and with the same U two codes differed by a quarter in one of our tests. Real carriers in such a crystal may hop as small polarons, which are left out.", "Coordinates of k are in the reciprocal axes of the conventional cell.", "The remaining notes are on the crystal's structure and ground state.", "r²SCAN+U can choose the wrong magnetic order, or give one to a crystal that really has none.", "With a U, an order of the d orbitals can distort a crystal far more than it really does."], "caution": "Some of these results are doubtful; see the notes after them.", "structure": {"cell": {"a": 5.683, "b": 5.692, "c": 7.711, "alpha": 68.42, "beta": 68.71, "gamma": 60.28}, "sites": [["Ba", "1a", 0, 0, 0], ["Ba", "1a", 0.2246, 0.197, 0.3861], ["Sr", "1a", 0.409, 0.4112, 0.7709], ["Cr", "1a", 0.6116, 0.6117, 0.164], ["Cr", "1a", 0.7955, 0.7971, 0.6108], ["O", "1a", 0.4494, 0.9774, 0.6959], ["O", "1a", 0.4743, 0.4846, 0.0744], ["O", "1a", 0.4918, 0.9637, 0.076], ["O", "1a", 0.5023, 0.5382, 0.4042], ["O", "1a", 0.8427, 0.8922, 0.3717], ["O", "1a", 0.8859, 0.4478, 0.6887], ["O", "1a", 0.9622, 0.4737, 0.0801], ["O", "1a", 0.9832, 0.8762, 0.6916]], "relaxed_in": "r²SCAN+U (U = 1 eV on Cr)", "starting_structure": "a calculated one, made by putting other elements into a structure from the Materials Project or the Crystallography Open Database and relaxing it with the learned potential PET-OMat"}, "values": {"electron_mass_mₑ": 13, "electron_masses_by_direction_mₑ": {"at 10° from [1−10]": 9.4, "at 18° from [10−1]": 14, "at 3° from [111]": 20}, "electron_density_of_states_mass_mₑ": 9.0, "effective_density_of_conduction_states_at_300_K_per_cm3": 6.7e+20, "conduction_bottom_at": "near k = (0.3, 0.43, −0.21)", "distance_to_the_next_conduction_band_of_its_spin_eV": 0.01, "distance_to_the_conduction_bottom_of_the_other_spin_eV": 0.86, "hole_mass_mₑ": 9.2, "hole_masses_by_direction_mₑ": {"at 16° from b": 5.2, "at 16° from the normal to the bc plane": 12, "at 11° from the normal to the ab plane": 20}, "hole_density_of_states_mass_mₑ": 5.4, "effective_density_of_valence_states_at_300_K_per_cm3": 3.1e+20, "valence_top_at": "zone-boundary point k = (0.5, 0.5, 0.5)", "distance_to_the_next_valence_band_of_its_spin_eV": 0.07, "distance_to_the_valence_top_of_the_other_spin_eV": 2.38}, "ground_state": {"method": "r²SCAN+U", "program": "dft", "energy_above_hull_meV_per_atom": 7, "magnetic_order": "ferromagnetic"}, "notes_on_the_results": {"notes": ["The gap of these bands, 0.54 eV, is well under HSE06's, 2.32, but HSE06 can overstate the gaps of such compounds, so either may be the nearer.", "The real crystal may be a metal, without these band edges.", "The remaining notes are on the crystal's structure and ground state.", "The crystal's relaxation began in space group R3m with 13 atoms in the primitive cell, and didn't keep that symmetry.", "In our tests on oxides of tetravalent or pentavalent Cr, so narrow a gap in r²SCAN with a U was typically a quarter of HSE06's. So it may be several times too narrow, though the only one that we could set against measurement was too wide."], "on_the_method": {"known_error": "We have no test on magnets or on bands as narrow as its electrons' and holes', whose masses depend strongly on the functional and the U, and whose real carriers often hop as small polarons."}}, "run_times": {"this_property": ["r²SCAN+U single point with band energies, 5 runs (13 atoms, 256 k-points, spin-polarised): from 33 s (bands at 1 k-point) to 94 s (bands at 320 k-points) on 16 vCPUs (AMD EPYC), summing to 5.9 min.", "BoltzTraP2, band interpolation and Boltzmann transport (13 atoms, 4 bands, 426 irreducible k-points): 4 s on 4 vCPUs (AMD EPYC).", "Together these used 95 vCPU-minutes."]}}